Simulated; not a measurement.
{"formula": "Zr2Pt9Sb", "space_group": "P4/mmm", "property": "plasma frequency and Fermi velocity", "method": {"name": "r²SCAN", "program": "The DFT code and BoltzTraP2 26.3.1", "known_error": "In our tests on 28 metals, its plasma frequencies missed the measured ones by 13% in the median and were mostly too high, most of all in the magnets Fe and FeSn, at 1.7 and 2.6 times the measured."}, "notes": ["BoltzTraP2 interpolated the bands from 115 irreducible k-points. The sums over the Fermi surface are at 300 K, without spin–orbit coupling. The plasma frequency is Drude's, unscreened. All electrons are taken to have one mean free path λ, which isn't calculated. Correlations that make electrons heavier are left out."], "structure": {"cell": {"a": 4.026, "c": 12.156}, "sites": [["Zr", "2g", 0, 0, 0.3348], ["Pt", "1c", 0.5, 0.5, 0], ["Pt", "2e", 0, 0.5, 0.5], ["Pt", "2h", 0.5, 0.5, 0.3348], ["Pt", "4i", 0, 0.5, 0.1725], ["Sb", "1a", 0, 0, 0]], "relaxed_in": "r²SCAN", "starting_structure": "a calculated one from the Alexandria database"}, "values": {"plasma_frequency_eV": 2.2, "rms_fermi_velocity_1e5_m_per_s": 3.2, "resistivity_times_mean_free_path_1e-16_ohm_m2": 34.5, "lowest_plasma_frequency_eV": 1.44, "highest_plasma_frequency_eV": 2.5, "resistivity_times_mean_free_path_along_best_axis_1e-16_ohm_m2": 26.8, "resistivity_times_mean_free_path_along_worst_axis_1e-16_ohm_m2": 80.2}, "ground_state": {"method": "r²SCAN", "program": "dft", "energy_above_hull_meV_per_atom": 50, "magnetic_order": "none"}, "notes_on_the_results": {"notes": ["The plasma frequency is 2.50 eV in the ab plane and 1.44 along c, with a root mean square of 2.20. On their own k-mesh, these sums have 0.30 states per eV and atom at the Fermi level.", "The resistivity times λ is 26.8 × 10⁻¹⁶ Ω m² in the ab plane and 80.2 along c, with a harmonic mean of 34.5."]}, "run_times": {"this_property": ["r²SCAN single point with band energies (12 atoms, 256 k-points, bands at 50 k-points): 23 s on 4 vCPUs (AMD EPYC).", "r²SCAN single point with band energies, 2 runs (12 atoms, 256 k-points): 21 s (bands at 320 k-points) and 46 s (bands at 115 k-points) on 16 vCPUs.", "BoltzTraP2, band interpolation and Boltzmann transport, 2 runs (12 atoms, 7 bands): 4 s (50 irreducible k-points) and 4 s (115 irreducible k-points) on 4 vCPUs (AMD EPYC).", "Together these used 20 vCPU-minutes."]}}